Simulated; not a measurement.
{"formula": "Cd2OSe", "space_group": "I-42d", "property": "dielectric response", "method": {"name": "r²SCAN perturbation theory, at 0 K", "program": "dft", "known_error": "In our tests against measurements, in r²SCAN, electronic permittivities were typically 5% off (81 crystals)."}, "notes": ["The remaining notes are on the crystal's structure and ground state.", "The gap of an oxide of Zn, Cd, In or tetravalent Sn in r²SCAN is often half the real one."], "caution": "Some of these results are doubtful; see the notes after them.", "structure": {"cell": {"a": 5.609, "c": 10.962}, "sites": [["Cd", "8d", 0.1815, 0.25, 0.125], ["O", "4a", 0, 0, 0], ["Se", "4b", 0, 0, 0.5]], "relaxed_in": "r²SCAN", "starting_structure": "a calculated one from the Alexandria database"}, "values": {"static_permittivity": null, "electronic_permittivity": null, "ionic_permittivity": null, "refractive_index": null, "principal_refractive_indices": null, "birefringence": null, "reflectance_below_the_gap": null, "electronic_polarisability_Å3_per_formula_unit": null, "static_permittivity_tensor": null, "electronic_permittivity_tensor": null, "born_charges_e": null, "infrared_active_frequencies_cm-1": null, "permittivity_that_each_adds": null, "other_optical_frequencies_cm-1": null, "highest_polar_longitudinal_frequency_cm-1": null}, "ground_state": {"method": "r²SCAN", "program": "dft", "energy_above_hull_meV_per_atom": 84, "magnetic_order": "none"}, "notes_on_the_results": {"notes": ["The k-mesh may be coarse for the vibrations. It wasn't refined further, since a small error in their forces would change the static permittivity by under 4%.", "The numbers that follow are only as calculated, and are too unsure to count as results. In r²SCAN the least direct gap is only 0.29 eV, under our limit of 0.3 eV, below which the response to a field may not be converged.", "Electronic permittivity ε∞, with the ions held: 7.12 in the plane of a and b and 8.41 along c, with a mean of 7.55. Well below the gap and above the vibrations, the mean gives a refractive index of 2.748, and the birefringence is 0.231, with the higher index for a field along c. The least direct gap is only 0.29 eV in r²SCAN, whose gaps are usually too narrow, so the electronic permittivity and the figures that grow with it may be too large. In our tests r²SCAN's ε∞ was 7% above measurement in GaAs, but 29% in Cu₂O, whose band edge has d states.", "Born charges in e, as means over directions: Cd +2.42, O −2.82, Se −2.03.", "Static permittivity, with the ions free and the cell held: 12.6 in the plane of a and b and 13.6 along c, with a mean of 12.9. Of the 5.39 that the ions add to the mean permittivity, 2.19 comes from the vibration at 167 cm⁻¹ (kinetic energy 70% Se and 29% Cd), 1.35 from that at 371 cm⁻¹ (93% O) and 1.04 from that at 156 cm⁻¹ (60% Se and 40% Cd). The lowest vibration that adds 0.1 or more is at 86 cm⁻¹ (90% Cd), and adds 0.11. The polar vibrations' mean frequency, weighted by what each adds and taken over inverse squares, is 189 cm⁻¹.", "Optical vibrations at Γ, without the longitudinal shift, in cm⁻¹: 47* (×2), 75, 84*, 86* (×2), 128, 136, 156*, 167* (×2), 182, 185, 187* (×2), 371* (×2), 391*, 397* (×2), 429. Those marked * are infrared-active. The lowest optical vibration's kinetic energy is 80% Cd and 19% Se, and the highest one's 99% O. With the field that a long polar wave brings, the highest frequency in any direction is 437 cm⁻¹, and that vibration's kinetic energy is 91% O."]}, "run_times": {"this_property": ["r²SCAN DFPT Γ-point phonons, permittivity and Born charges with their ground state (8 atoms, 245 k-points, further k-points of its own for the field's response): 74 s on 16 vCPUs (AMD EPYC)."]}}